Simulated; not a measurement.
{"formula": "La4IrAu", "space_group": "P2_1/m", "property": "optical response and colour of a metal", "method": {"name": "r²SCAN", "program": "our DFT code", "known_error": "In our tests on 21 metals, its reflectance near 633 nm missed the measured one by 4 percentage points in the median, but by 19 to 28 in copper, TiN and AuAl₂, and in an earlier test by 38 in VN."}, "notes": ["The spectrum is that of independent particles, without local fields or spin–orbit coupling. The free electrons' damping isn't calculated, but taken as 0.1 eV. The transitions between bands are smeared by 0.1 eV, and their lifetimes, which would smooth peaks and dips, are left out.", "A reflectance is a flat surface's at normal incidence, and the colour is that of its mirror reflection in daylight. They and ε are means over polarisations. The film is free-standing and has that mean ε, and the sunlight is AM1.5G. The sphere is far smaller than the wavelength, and a value for a range is a mean over photon energy. The dip is the lowest clear local minimum from 390 to 750 nm, and its place is only rough.", "r²SCAN misplaces the f levels of La, so the transitions from or to them are unreliable.", "The lowest plasmon is taken as the first energy at which ε₁ rises through zero with an ε₂ under 2, or under 5 if that zero is sharp. The strongest peak of energy loss can lie far higher. Over 8 eV ε₁ often grazes zero, so the plasmon can be many eV wide, and another zero could have counted. Its energy hasn't been tested against measurement."], "structure": {"cell": {"a": 6.595, "b": 7.188, "c": 8.194, "beta": 108.79}, "sites": [["La", "2e", 0.0669, 0.25, 0.406], ["La", "2e", 0.068, 0.25, 0.877], ["La", "4f", 0.4891, 0.0042, 0.2655], ["Ir", "2e", 0.7439, 0.25, 0.5619], ["Au", "2e", 0.7236, 0.25, 0.0574]], "relaxed_in": "r²SCAN", "starting_structure": "a calculated one from the Alexandria database"}, "values": {"unscreened_plasma_energy_of_free_electrons_eV": 2.87, "least_unscreened_plasma_energy_over_polarisations_eV": 2.59, "polarisation_of_plasmon_and_onset": "in the direction in which the crystal conducts best", "lowest_plasmon_eV": 11.51, "interband_onset_eV": null, "reflectance_percent": {"450 nm": 42, "550 nm": 59, "633 nm": 64, "650 nm": 65}, "permittivity_at_633_nm": {"ε1": -9.6, "ε2": 14}, "dip_in_reflectance": {"wavelength_nm": 450, "reflectance_percent": 42}, "interband_ε2": {"0.5 eV": 88, "0.75 eV": 55, "1 eV": 41, "1.25 eV": 34, "1.5 eV": 26, "2 eV": 14, "3 eV": 9.6, "5 eV": 7.2}, "plasmonic_quality_−ε1/ε2_at_633_nm": 0.67, "colour_CIELAB": {"L*": 81, "a*": -1, "b*": 15, "C*": 15}, "sunlight_absorbed_by_an_opaque_piece_percent": 37, "daylight_through_a_10_nm_film_percent": 35, "width_of_hyperbolic_range_eV": 0.0, "absorption_of_a_small_sphere_in_water_um2_per_um3": {"400 to 700 nm": 24, "700 to 1350 nm": 4.7}, "mean_interband_ε2_from_800_to_2500_nm": 45}, "ground_state": {"method": "r²SCAN", "program": "our DFT code", "energy_above_hull_meV_per_atom": 44, "magnetic_order": "none"}, "repeats": [{"of": "a metal's optical spectrum", "report": ["Where the record gives no value, any figure that this repeat has for it isn't a value either.", "Optical spectrum by independent particles, in VASP with r²SCAN, on the structure that r²SCAN relaxed in our DFT code, without local fields or spin–orbit coupling. It takes from our DFT code what the highest bands add to ε₁. The free electrons' damping isn't calculated, but taken as 0.1 eV. VASP smears the transitions by 0.25 eV, against 0.1 in our DFT code, so more of the lowest ones' absorption can show at 0.5 eV.", "The free electrons' plasma energy is 2.82 eV (3.2 nearly perpendicular to the ab plane, 2.8 at 5° from a and 2.4 along b). The plasmon is given for light polarised in the direction in which the crystal conducts best. That polarisation's ε₁ first rises through zero at 2.98 eV, but with an ε₂ of 9.5 that is too damped to count as a plasmon. The lowest zero that is sharp, or has little loss, is the plasmon at 11.56 eV.", "The transitions between bands give a mean ε₂ of 101 at 0.5 eV, 43 at 1 eV, 14 at 2 eV, 9.5 at 3 eV and 7.1 at 5 eV. For light polarised in the direction in which the crystal conducts best, their ε₂ is already over 1 at 0.3 eV, the lowest energy that is looked at, so no onset is given. A clear window, in which it stays under 1 just above the plasmon, is looked for only where the plasmon lies under 5 eV.", "At 633 nm (1.96 eV) the mean ε is −8.6 + 15i, so that −ε₁/ε₂ is 0.58, and a flat surface reflects 63%, as a mean over polarisations. With the polarisation, the reflectance runs from 58 to 66%, a contrast of 8 points.", "It reflects 44% at 450 nm, 57% at 550 nm and 63% at 650 nm. In daylight that is a lightness L* of 80, with a* = 0 (red is positive and green negative) and b* = 12 (yellow is positive and blue negative), for a chroma of 12.", "An opaque piece absorbs 38% of sunlight (AM1.5G), and a free film 10 nm thick, with its ε averaged over directions, would pass 34% of daylight.", "A sphere of it in water, far smaller than the wavelength, has a cross-section for absorption, in μm² for each μm³, of 23 from 400 to 700 nm and 4.8 from 700 to 1350 nm, as means over photon energy. It has no strong, clear peak between 0.5 and 5 eV, but rises to 70 by 5 eV. The sphere's plasmon needs ε₁ near −3.5 and a small ε₂.", "From 800 to 2500 nm the transitions between bands give a mean ε₂ of 48. Within that range their ε₂ is 101 at 0.5 eV, 59 at 0.75 eV, 43 at 1 eV, 34 at 1.25 eV and 26 at 1.5 eV.", "From 2.93 eV to 3.73 eV, ε₁ is negative for one polarisation and positive for another. But to count as hyperbolic it has to be larger in size than ε₂ in both, and no such range is 0.05 eV wide. Within that stretch it comes nearest at 3.32 eV, where ε is −2.4 + 11i perpendicular to the bc plane and 0.86 + 10i along c.", "These values are from the mean of the spectra on several k-meshes, whose plasma energies are 2.8, 2.8 and 2.9 eV."]}], "notes_on_the_results": {"notes": ["The free electrons' plasma energy is 2.87 eV (3.2 at 32° from c, 2.8 at 13° from a and 2.6 along b). The plasmon is given for light polarised in the direction in which the crystal conducts best. That polarisation's ε₁ first rises through zero at 3.06 eV, but with an ε₂ of 9.8 that is too damped to count as a plasmon. The lowest zero that is sharp, or has little loss, is the plasmon at 11.51 eV.", "For light polarised in the direction in which the crystal conducts best, the ε₂ of the transitions between bands is already over 1 at 0.3 eV, the lowest energy that is looked at, so no onset is given. A clear window, in which it stays under 1 just above the plasmon, is looked for only where the plasmon lies under 5 eV.", "At 633 nm, depending on the polarisation, the reflectance runs from 59 to 68%, a contrast of 9 points.", "The absorption of a small sphere of it in water has no strong, clear peak between 0.5 and 5 eV, but rises to 68 μm² per μm³ by 5 eV. The sphere's plasmon needs ε₁ near −3.5 and a small ε₂.", "From 2.82 eV to 3.79 eV, ε₁ is negative for one polarisation and positive for another, and that is the widest of several such stretches. But to count as hyperbolic it has to be larger in size than ε₂ in both, and no such range is 0.05 eV wide. Within that stretch it comes nearest at 3.32 eV, where ε is −2.8 + 11i perpendicular to the bc plane and 1.2 + 10i along c."]}, "run_times": {"this_property": ["Our DFT code, r²SCAN single point with independent-particle optics (12 atoms, 160 k-points, 287 bands, k·p interpolation between the k-points): 2.2 min on 16 vCPUs (AMD EPYC)."]}}